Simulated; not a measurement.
{"formula": "Na6Pb3P4S16", "space_group": "R3m", "property": "Bader charges", "method": {"name": "r²SCAN, with Bader's analysis of the density", "program": "our DFT code", "known_error": "In our tests on over 100 crystals, our DFT code's and VASP's mean charges of an element differed by 0.01 e in the median, and by about 0.3 e at most, in perchlorates, where our DFT code's match a calculation with all the electrons."}, "notes": ["Sites are numbered by element in the order of the structure's list, and are given only where an element's atoms differ by 0.05 e or more.", "A Bader charge is not an oxidation state: in a salt it's usually smaller, and in an alloy it also counts how the atoms share the space.", "Our own script averages the atoms' charges, and gives any maximum of the density on a bond between two like atoms of a non-metal or metalloid to those atoms.", "The values leave out spin–orbit coupling.", "The remaining notes are on the crystal's structure and ground state.", "The gap in r²SCAN is typically 20 to 30% too narrow, by our tests.", "With spin–orbit coupling a gap in r²SCAN is usually too narrow, so it needn't be nearer the real one than the gap without."], "structure": {"cell": {"a": 19.495, "c": 6.202}, "sites": [["Na", "18c", 0.0207, 0.2365, 0], ["Pb", "9b", 0.2448, 0.7552, 0.1314], ["P", "3a", 0, 0, 0.7834], ["P", "9b", 0.1581, 0.8419, 0.4397], ["S", "3a", 0, 0, 0.4536], ["S", "9b", 0.0991, 0.9009, 0.3648], ["S", "9b", 0.169, 0.831, 0.7642], ["S", "9b", 0.2755, 0.7245, 0.5563], ["S", "18c", 0.0973, 0.3661, 0.3007]], "relaxed_in": "r²SCAN", "starting_structure": "a measured one from the Crystallography Open Database"}, "values": {"mean_charges_e": {"Na": 0.88, "Pb": 1.12, "P": 1.52, "S": -0.92}, "charges_of_unlike_sites_e": {"S1": -0.83, "S2": -0.93, "S3": -1.0, "S4": -0.88, "S5": -0.91}, "mean_basin_volumes_Å3": {"Na": 10.2, "Pb": 25.2, "P": 10.3, "S": 31.4}}, "ground_state": {"method": "r²SCAN", "program": "our DFT code", "energy_above_hull_meV_per_atom": 0, "magnetic_order": "none"}, "run_times": {"this_property": ["Our DFT code, r²SCAN single point with Bader charges (29 atoms, 56 k-points): 24 s on 16 vCPUs (AMD EPYC)."]}}